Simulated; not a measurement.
{"formula": "Bi2Ge3O9", "space_group": "P6_3/m", "property": "point defect", "of": {"defect": "F on O's site", "site": ["O", "12i", 0.0787, 0.6507, 0.603]}, "method": {"name": "r²SCAN supercell at one k-point, searched from several starting structures in PBEsol, corrected for its size, and set against HSE06's band edges", "program": "VASP 6.6.1, with our DFT code for the band edges and the permittivity, and pydefect 0.10.1 for the correction", "known_error": "Twenty donors' levels were 0.15 eV from measured ones on average, but the seven deeper than 0.1 eV were 0.4 off and the worst 1.4; formation energies were 0.5 eV off for Schottky and Frenkel pairs, nearly all in halides, and a like calculation of neutral oxygen vacancies was 0.8 eV off."}, "notes": ["The remaining notes are on the crystal's structure and ground state.", "With spin–orbit coupling a gap in r²SCAN is usually too narrow, so it needn't be nearer the real one than the gap without."], "caution": "Some of these results are doubtful; see the notes after them.", "structure": {"cell": {"a": 7.001, "c": 9.904}, "sites": [["Bi", "4f", "1/3", "2/3", 0.0265], ["Ge", "6h", 0.2915, 0.0745, 0.25], ["O", "6h", 0.0662, 0.7999, 0.25], ["O", "12i", 0.0787, 0.6507, 0.603]], "relaxed_in": "r²SCAN", "starting_structure": "a measured one from the Crystallography Open Database"}, "values": {"host_band_gap_eV": 4.53, "stable_charges": [1, -1], "transition_levels": [{"charges": "+1/-1", "above_valence_band_eV": 2.94, "below_conduction_band_eV": 1.59}], "formation_energy_with_fermi_level_at_valence_band_top_eV": {"+1": -1.77, "-1": 4.1}, "formation_energy_with_fermi_level_in_mid_gap_eV": 0.49, "growth_for_these_energies": {"favours_the_defect": "most", "chemical_potentials_from_elements_at_0_K_eV": {"F": -3.53, "O": -2.35}, "in_equilibrium_with": ["the phases into which the crystal would decompose, in its place", "elemental Bi", "solid GeO₂ from the Materials Project", "solid Bi₇O₅F₁₁ from the Materials Project"]}}, "ground_state": {"method": "r²SCAN", "program": "our DFT code", "energy_above_hull_meV_per_atom": 21, "magnetic_order": "none"}, "notes_on_the_results": {"notes": ["Charges from +1 to −1 were calculated, in a supercell of 84 atoms whose images lie 9.9 Å apart. There, at one mean-value k-point, away from Γ, VASP relaxed ten defect structures with PBEsol, and then, with r²SCAN, the best at each charge that the defect held. A relaxation stops, often at its first step in the second functional, once it is predicted to gain under 4 meV more in the first or 8 meV in the second, and that gain is counted. One that runs out of steps may have up to 50 meV left. The size correction (after Kumagai and Oba) uses a static permittivity of 8.5 to 11.9 by axis. Of two sites it is on the one that is lowest at a charge of +1, by 0.89 eV in PBEsol. Its other charges were started only there, and on another site its levels may differ.", "Aligned by the mean electrostatic potential, HSE06's valence-band top lies 0.55 eV below r²SCAN's, and its conduction-band bottom 0.29 eV above r²SCAN's, whose gap is 3.69 eV with the supercell's settings. These values leave out spin–orbit coupling, which narrows the ground state's gap by 0.15 eV. Unless it is said below, a deep level stays put while those edges move, so its depth changes by that edge's shift.", "The level (+1/−1) takes more than one electron at once (negative U), and there the charge 0 lies 0.28 eV higher with its electron self-trapped (and its self-interaction taken out).", "At a charge of +1, it has 1 Ge at 1.79 Å, where O had 1 Ge at 1.73 Å and 1 Bi at 2.15 Å. At a charge of −1, it has 1 Ge at 1.93 Å, where O had 1 Ge at 1.73 Å and 1 Bi at 2.15 Å, and lies 2.3 Å off the site, and one O atom has moved 1.3 Å off its site.", "These energies put the crystal 21 meV per atom above its competing phases of other formulas, which is within the functional's error, so it is taken as level with them, which narrows the chemical potentials' range or fixes them.", "The following capture's numbers are only for information, and aren't settled, since one of its two states is never stable. At a charge of 0 the defect can capture a hole from the valence-band top, which frees 3.21 eV. The atoms then move, by 5.6 amu^½ Å in mass-weighted distance, and give 2.23 eV to phonons, so the emission peaks at 0.98 eV. Of that relaxation, 0.30 eV is the correction for the cell's size, mostly for the ions' polarisation beyond it. The motion and its forces are only those within the cell. By the forces that set off that motion, the phonons' mean energy is 47 meV, and so the Huang–Rhys factor is 47. That makes the band 0.76 eV wide at half its height in the cold, and 0.90 eV at 300 K. The two states' parabolas cross 0.11 eV up, which is the classical barrier to capture without light. Any error in HSE06's gap passes into these energies. This capture is at the level (+1/0), 3.21 eV above the valence-band top and 1.32 eV below the conduction-band bottom. That isn't among the levels above, since the state at a charge of 0 misses being stable by 0.28 eV where it comes nearest. In that state the electron traps itself. 40% of its orbital is on one Ge, with 28% in all on two O and 14% on one F nearby. The Ge's 3 bonds to O, of 1.72 to 1.77 Å, lengthen by between 0.07 and 0.10 Å, and its bond to F, of 1.79 Å, lengthens by 0.31 Å. The Ge moves 0.31 Å relative to those neighbours.", "At a charge of +1 and −1 at least one starting structure didn't settle, or rearranged the whole cell, and is left out.", "With the Fermi level at the valence-band top, the formation energy is 1.44 eV at a charge of 0. By these runs that charge is never stable.", "F₂ and O₂ are taken as no richer than at 1000 K and 1 bar, and all else is at 0 K. With the Fermi level less than 1.77 eV above the valence-band top, or less than 0.43 eV below the conduction-band bottom, its energy is below zero, so it would form until it had pushed the Fermi level back.", "At a charge of −1 it has moved so far that it is really an interstitial beside a vacancy. Only the nearest neighbours are listed, so longer bonds may be left out. In such a compound of Bi, HSE06's gap may be too wide as well as too narrow, and the levels' depths err with it. The edges' error also passes into the formation energies of charged states, and of those with a shallow or localised carrier.", "The remaining notes are on the crystal's structure and ground state.", "Without spin–orbit coupling, a wide gap in r²SCAN of an oxide of Bi is typically within about 10% of the measured edge of absorption."]}, "run_times": {"this_property": ["Our DFT code, r²SCAN single point, 2 runs (28 atoms): 14 s (48 k-points) and 19 s (108 k-points) on 4 vCPUs.", "Our DFT code, HSE06 single point (28 atoms, 18 k-points): 51 s on 16 vCPUs (AMD EPYC).", "Our DFT code, r²SCAN single point with band energies (28 atoms, 48 k-points, bands at 4 k-points): 9 s on 4 vCPUs (Intel Xeon 6975P-C).", "Our DFT code, r²SCAN DFPT Γ-point phonons, permittivity and Born charges with their ground state (28 atoms, 48 k-points, 48-point k-mesh for the density and further k-points of its own for the field's response): 2.8 min on 4 vCPUs (AMD EPYC 9R05).", "pydefect, finite-size charge corrections, 12 runs: 2 to 3 s each on 4 vCPUs (AMD EPYC), summing to 32 s.", "Its runs, timed or not, include those on the perfect crystal, and any on an element, but not those behind its hull of competing phases."]}}